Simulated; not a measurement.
{"formula": "Eu2I3Br", "space_group": "P3m1", "property": "refractive index and optical absorption", "method": {"name": "r²SCAN+rVV10 by independent particles, moved to HSE06's gap, without excitons, local fields, phonons or spin–orbit coupling", "program": "dft", "known_error": "We have no test on magnets, and in our tests on 54 other crystals with direct gaps over 1.2 eV, it missed the refractive index measured below the gap by 3% on average."}, "notes": ["Spin–orbit coupling, which is left out, narrows the band gap by an estimated 0.23 eV, and may move the onsets by as much.", "The onsets share the error of HSE06's gap. In our tests on three rock-salt chalcogenides of divalent europium, HSE06's gap was 1 to 1.5 eV narrower than the measured one, and we have no test on its other compounds.", "The remaining notes are on the crystal's structure and ground state.", "r²SCAN can make the volume of a compound of divalent Eu 5% too small.", "r²SCAN puts europium's filled 4f states too high, so the real gap may be much wider than r²SCAN's.", "With spin–orbit coupling a gap in r²SCAN+rVV10 is usually too narrow, so it needn't be nearer the real one than the gap without.", "r²SCAN+rVV10 can choose the wrong magnetic order, or give one to a crystal that really has none."], "caution": "Some of these results are doubtful; see the notes after them.", "structure": {"cell": {"a": 4.607, "c": 26.904}, "sites": [["Eu", "1a", 0, 0, 0], ["Eu", "1a", 0, 0, 0.262], ["Eu", "1b", "1/3", "2/3", 0.4761], ["Eu", "1b", "1/3", "2/3", 0.7382], ["I", "1a", 0, 0, 0.5451], ["I", "1a", 0, 0, 0.8065], ["I", "1b", "1/3", "2/3", 0.0684], ["I", "1c", "2/3", "1/3", 0.1933], ["I", "1c", "2/3", "1/3", 0.67], ["I", "1c", "2/3", "1/3", 0.9319], ["Br", "1b", "1/3", "2/3", 0.3168], ["Br", "1c", "2/3", "1/3", 0.422]], "relaxed_in": "r²SCAN+rVV10", "starting_structure": "a calculated one from the Open Quantum Materials Database"}, "values": {"refractive_index_at_long_wavelengths": 1.88, "electronic_permittivity": 3.55, "refractive_index_at_589_nm": 1.95, "refractive_index_at_589_nm_by_polarisation": {"across c": 1.98, "along c": 1.88}, "birefringence_at_long_wavelengths": 0.069, "birefringence_at_589_nm": 0.098, "abbe_number": 16, "onset_of_direct_absorption_at_1_per_μm_eV": 3.08, "onset_above_band_gap_eV": 0.13, "onset_of_direct_absorption_at_10_per_μm_eV": 3.54, "direct_absorption_at_589_nm_per_μm": 0, "efficiency_of_an_ideal_solar_cell_0.5_μm_thick_by_direct_absorption_percent": 3.5}, "ground_state": {"method": "r²SCAN+rVV10", "program": "dft", "energy_above_hull_meV_per_atom": 40, "magnetic_order": "ferromagnetic", "kind_of_order_is_decided_in_this_method": false}, "notes_on_the_results": {"notes": ["Every transition is moved up by 2.08 eV, which makes the least direct gap 3.06 eV, as in HSE06. The band gap in HSE06 is 2.95 eV, and without phonons nothing is absorbed between the two.", "The transition across r²SCAN+rVV10's least direct gap, at M, is weak: its Kane energy 2|p|²/m is 0.18 eV, as a mean over polarisations (0.27 across c and 0.00 along c). That is summed over the 4 transitions within about 0.03 eV of the lowest. No transition at that point up to 3.0 eV higher has a mean Kane energy of 1 eV.", "Some polarisation reaches 1 per μm at 3.07 eV, and at 3.21 eV all of them do, a spread of 0.14 eV. By axis, it is first reached at 3.07 eV across c and 3.21 eV along c.", "Up to 10 eV, the mean ε₂, smoothed by 0.1 eV, has peaks of 1.2 at 3.7 eV, 0.60 at 5.6 eV and 6.9 at 9.4 eV.", "Sunlight (AM1.5G) offers 2.2 mA/cm² above the band gap of 2.95 eV, of which a film 500 nm thick on a mirror, with no reflection at its front, absorbs 1.5 by direct transitions. With only the radiative loss of a perfect absorber with that gap, a film's efficiency would be 3.5%. That is as uncertain as the absorption near the edge.", "The shift exceeds the gap that it corrects, so the strength of the absorption near the edge is uncertain. Where that absorption is strong, the index is uncertain too, even at long wavelengths. In a magnet one shift for all transitions is crude, and those within an ion's own shell, which colour many such crystals, are missing. Local fields would lower the index and the absorption most for light polarised perpendicular to its layers. In our tests on four layered semiconductors, that index less the one within the layers was 0.2 to 0.6 too high, so a large birefringence may be half the real one, and a small one many times too small or of the wrong sign. If p, d or f levels of I form a band edge, spin–orbit coupling mixes them, which can brighten a weak or forbidden transition, though not one that parity forbids, and can shrink the spread between polarisations. r²SCAN+rVV10 misplaces the f levels of Eu, so the transitions from or to them are unreliable.", "The remaining notes are on the crystal's structure and ground state.", "The crystal's relaxation moved far from the starting structure.", "The magnetic order is undecided, since the lowest states are too close to rank with confidence."]}, "run_times": {"this_property": ["HSE06 single point with band energies (12 atoms, 25 k-points, bands at 5 k-points, spin-polarised): 2.9 min on 16 vCPUs (Intel Xeon).", "r²SCAN+rVV10 single point with independent-particle optics (12 atoms, 128 k-points, 237 bands, k·p interpolation between the k-points, spin-polarised): 94 s on 16 vCPUs (AMD EPYC).", "r²SCAN+rVV10 single point with independent-particle optics (12 atoms, 128 k-points, 1 k-point for the optics, 70 empty bands, spin-polarised): 78 s on 16 vCPUs (AMD EPYC).", "Together these used 93 vCPU-minutes."]}}